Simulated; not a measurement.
{"formula": "Ca(BH4)2", "space_group": "Fddd", "property": "lattice thermal conductivity", "of": {"temperature_K": 600}, "method": {"name": "the phonons' Boltzmann equation by relaxation times, with three-phonon and isotope scattering, and wave-like tunnelling between branches, on forces from r²SCAN", "program": "The DFT code and phono3py 4.13, with our own scripts for the force constants", "known_error": "In our tests near 300 K, some in PBEsol, crystals that were too anharmonic for this method or had imaginary modes came out at 0.3 to 4 times the measured value."}, "notes": ["The crystal is taken as perfectly ordered, and any mixing of its elements on one kind of site, as in a solid solution, would usually lower the conductivity, and greatly if their masses differ widely.", "Hydrogen's zero-point motion is large, and its effect on the force constants is left out. An element's sites are numbered in the order in which the structure lists them.", "Wavevectors q are in the reciprocal axes of the conventional cell.", "The remaining notes are on the crystal's structure and ground state.", "The gap in r²SCAN is typically 20 to 30% too narrow, by our tests."], "caution": "Some of these results are doubtful; see the notes after them.", "structure": {"origin_choice": 2, "cell": {"a": 7.351, "b": 8.746, "c": 12.969}, "sites": [["Ca", "8a", 0.125, 0.125, 0.125], ["B", "16g", 0.125, 0.125, 0.3487], ["H", "32h", 0.0119, 0.3719, 0.205], ["H", "32h", 0.1108, 0.0126, 0.4031]], "relaxed_in": "r²SCAN", "starting_structure": "a calculated one from the Materials Project"}, "values": {"conductivity_W_per_m_K": null}, "ground_state": {"method": "r²SCAN", "program": "dft", "energy_above_hull_meV_per_atom": 0, "magnetic_order": "none"}, "notes_on_the_results": {"notes": ["The conductivity isn't settled, since the fitted force constants give imaginary phonons, among them one of 38i cm⁻¹ at the zone-boundary point q = (0, 1, 0) (in the Brillouin zone of Fddd), with 55% of its kinetic energy on B and 42% on H (39% on H2), so the crystal may be unstable at 0 K in this method, though the error from the fit or the k-points can be as large in a soft mode.", "With the imaginary modes simply left out, phono3py gives 1.7 W/(m K) at 600 K, as a mean over directions, with principal values from 1.2 to 2.6. That is by relaxation times and tunnelling, and without four-phonon scattering. It may be far off, and counts as no value. In our test in DFT, five real crystals with modes of up to 110i cm⁻¹ came out at 0.3 to 1.9 times their measured conductivities.", "Its harmonic spectrum, by frozen waves, leaves it unsettled whether any mode is imaginary. The lowest came out at 47i cm⁻¹ at the zone-boundary point q = (0, 1, 0).", "The remaining notes are on the crystal's structure and ground state.", "The crystal's relaxation began in space group Fdd2 with 22 atoms in the primitive cell, and ended within 0.03 Å of the higher symmetry of space group Fddd."]}, "run_times": {"this_property": ["Drawing of randomly displaced supercells: 3 s on 4 vCPUs (AMD EPYC).", "r²SCAN single point, 68 runs: from 4 s (66 atoms, 9 k-points) to 17 s (88 atoms, 18 k-points) on 16 vCPUs (AMD EPYC), summing to 10 min.", "r²SCAN DFPT permittivity and Born charges with their ground state (22 atoms, 45 k-points, further k-points of its own for the field's response): 9 s on 16 vCPUs (AMD EPYC).", "phono3py, harmonic phonons, after a fit of force constants to given forces (22 atoms, 300 q-points): 67 s on 16 vCPUs (AMD EPYC).", "phono3py, phonon Boltzmann transport by relaxation times with three-phonon scattering, after a fit of force constants to given forces (22 atoms, 300 q-points): 2.8 min on 16 vCPUs (AMD EPYC).", "Together these used 3.9 vCPU-hours."]}}